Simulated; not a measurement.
{"film": "amorphous In–Ga–Zn oxide (In:Ga:Zn = 1:4:1)", "defect": "one added H", "method": "Plane-wave PAW DFT in VASP 6.6.1, with the potentials In_d, Ga_d_GW, Zn, O and H, at 450 eV, in a periodic amorphous cell of about 72 metal atoms, made self-consistent at the one k-point (¼, ¼, ¼). Each run begins with a rough one in PBEsol, which in a charged cell gives a BRMIX warning, as it starts from neutral atoms. Every run is a single point at a structure that r²SCAN relaxed in our DFT code, in a cell that a learned potential had quenched. A defect's structure is a minimum from a search about one site. It needn't be the lowest there, nor its charge the stable one. The cell has one defect for about 100 O, and a uniform background cancels any charge. Its O are matched to the perfect film's by the least movement, which also names any vacant site, and a distance from the defect is from the nearest of that site and its H. r²SCAN and LAK are meta-GGAs, and HSE06 is a screened hybrid. A shift is a core electron's binding energy, as XPS sees it, less its element's mean in the perfect cell. An initial-state shift has no hole, and is that of the depth of r²SCAN's 1s level, for the metals too. A shift with the hole comes from the cost in total energy of taking an electron from one atom's O 1s, In 3d, Ga 2p or Zn 2p shell and out of the cell, while the valence electrons relax, without spin, and the atoms and the other core electrons are held. That cost less the 1s level's depth is set against its mean over eight O, or two atoms of that metal, drawn at random from the perfect cell, and the difference is added to the initial-state shift. A defect's cell is aligned with the perfect one on the levels of the half of the atoms that lie furthest from the defect. The atoms described are any hydroxyl's O, the nearest metal to any H on metal and, where electrons are trapped, the nearby metal or pair of metals whose spheres gain most s electrons in r²SCAN. Beside an H, those must also match the metals that hold the electrons in our DFT code. If that leaves no O or no metal, the most changed one is added, which is that within 4 Å whose 1s level the defect moves most, up or down. In, Ga and Zn count as bonded to O within 2.65, 2.35 and 2.5 Å, and to H within 2.45, 2.2 and 2.25, and H to O within 1.3.", "film's_making": "The film is modelled by 8 cubic, periodic and stoichiometric cells of 174 atoms, with no surface and no hydrogen of their own. A learned potential cooled each from a melt, at 10 K/ps from 1,900 to 700 K, at no pressure. r²SCAN relaxed the cells to zero pressure, though a cube keeps a shear stress of about 1 GPa, and aged them: it put a vacancy (neutral, and +2) or a proton at each O, or a hydride beside each metal atom, relaxed, undid that and relaxed again, and kept any form that was over 0.04 eV lower with no O–O or metal–metal bond. A wider search can still find lower ones. A sputtered or ALD film isn't made so, and its structure may differ.", "known_errors": "An initial-state shift can have the wrong sign beside a defect: in our first 450 or so defects, r²SCAN's hole added 0.4 to 1.0 eV at a hydroxyl, and took 0.3 to 1.0 eV from a metal with trapped electrons, 0.2 ± 0.1 from a hydride's metal and 0.1 ± 0.2 from an O beside a vacancy. Beside a charged defect that was alone, with no free carriers, the shifts would be roughly 0.2 eV higher for each positive charge and lower for each negative one, which can be 100% of them, and that isn't added. The few drawn atoms leave the zero of the shifts with a hole unsure by about 0.04 eV, or 8% of a shift of 0.5 eV. In five defects' cells, a cutoff of 600 eV or four k-points moved r²SCAN's shifts by at most 0.01 eV, or 2% of their mean size. Between gases, such shifts were within about 5% of those of PySCF with all electrons, though each metal had only two or three gases. No larger cell was tried, and no second code has repeated a film.", "lab_check": "Against hydroxyls' measured O 1s shifts in eight crystalline hydroxides and oxyhydroxides, r²SCAN's were 14% (0.16 eV) off on average, mostly too small, which passes our bar of 25%. LAK's and HSE06's were 12% off. In amorphous InGaZnO₄, ZnGa₂O₄ and ZnAl₂O₄, seven separations of O 1s from a metal's line, less the same in that metal's own oxide, were 92% (0.23 eV) off in r²SCAN, which misses that bar, though the sources themselves scatter by 0.1 to 0.3 eV. The shifts of metal–metal bonds in GaSe and InSe had the right sign and were 33% too small, but are too few for a test. No shift at a vacancy or a hydride was checked.", "series": "XPS shifts: added H atoms in amorphous In–Ga–Zn oxide (In:Ga:Zn = 1:4:1)", "cell": {"name": "cell 1, site 78", "atoms_with_no_defect": "In12 Ga48 Zn12 O102", "side_Å": 12.91, "film's_density_g/cm³": 5.53}, "charge": "−1", "hydrogen_is": "a hydroxyl", "atoms_within_4_Å_of_the_defect_or_described_below,_by_their_numbers_in_this_cell,_xyz_in_Å": "H 174: 0.00 0.00 0.00; O 90: 0.93 0.05 -0.34; O 143: -1.53 -0.28 0.24; Ga 46: 1.08 0.86 -2.00; Zn 65: 2.34 -1.16 0.19; In 0: -1.57 -2.24 -0.56; In 11: -1.60 -0.58 2.37; O 78: 0.51 0.11 2.99; Ga 51: -3.13 0.32 -0.49; O 166: -1.23 -2.51 1.62; O 112: 0.32 -3.06 -1.06; O 161: 0.47 -0.33 -3.24; O 109: 0.29 2.47 -2.28; O 102: 2.01 -2.15 1.88; O 146: -2.66 1.88 -1.32; Zn 60: 0.95 -2.16 -2.65; O 148: 2.91 0.84 -2.04; O 144: 3.27 1.34 0.92; O 84: 0.82 2.90 2.10; O 142: 2.75 -2.00 -1.66; O 96: -3.43 -1.17 -1.45; Zn 68: -2.00 3.43 -0.33; In 6: -2.71 2.10 2.70", "about_this_form": ["Its H is bonded as at charge +1, and metals nearby trap the two further electrons. Except in Ga-rich films with no In, such forms nearly always lie over their site's form at +1 in HSE06, even with the Fermi level at the conduction edge."], "atoms": [{"line": "O 1s of atom 90", "is": "a hydroxyl's O", "neighbours_(and_how_many_O_each_metal_has)": "Ga at 1.86 Å (4 O), Zn at 1.93 Å (4 O); H at 0.994 Å", "from_the_defect_Å": 0.99, "in_the_perfect_film": "Ga at 1.87 Å (4 O), Zn at 1.92 Å (4 O), In at 2.21 Å (6 O)", "moved_from_there_Å": 0.97, "initial-state_shift_in_r²SCAN_eV": 0.16, "of_which_the_change_from_the_perfect_film_eV": 0.48, "shift_with_the_hole_eV": {"r²SCAN": 0.8, "LAK": 0.87, "HSE06": 0.77}}, {"line": "In 3d of atom 6", "is": "a metal with a share of the trapped electrons", "neighbours": "O at 2.13, 2.17, 2.20 and 2.63 Å; nearest metal In at 2.92 Å", "from_the_defect_Å": 4.36, "in_the_perfect_film": "O at 2.03, 2.07, 2.12, 2.15 and 2.26 Å; nearest metal Ga at 2.97 Å", "moved_from_there_Å": 0.29, "s_electrons_gained_in_r²SCAN": 0.18, "initial-state_shift_in_r²SCAN_eV": -0.01, "of_which_the_change_from_the_perfect_film_eV": -0.03, "shift_with_the_hole_eV": {"r²SCAN": -0.69, "LAK": -0.68, "HSE06": -0.77}}, {"line": "In 3d of atom 11", "is": "a metal with a share of the trapped electrons", "neighbours": "O at 2.11, 2.14, 2.15, 2.31 and 2.51 Å; nearest metal In at 2.92 Å", "from_the_defect_Å": 2.91, "in_the_perfect_film": "O at 2.05, 2.06, 2.07, 2.21 and 2.46 Å; nearest metal Ga at 3.18 Å", "moved_from_there_Å": 0.21, "s_electrons_gained_in_r²SCAN": 0.06, "initial-state_shift_in_r²SCAN_eV": -0.08, "of_which_the_change_from_the_perfect_film_eV": -0.27, "shift_with_the_hole_eV": {"r²SCAN": -0.62, "LAK": -0.63, "HSE06": -0.7}}], "other_atoms_within_4_Å": {"columns": "the atom (and its neighbours), its distance from the defect in Å, its initial-state shift in r²SCAN, and the change in that from the perfect film, in eV", "rows": ["O 143 (In2Ga) 1.58 -0.25 -0.37", "Ga 46 (4 O) 2.43 -0.45 0.08", "Zn 65 (4 O) 2.62 0.38 -0.08", "In 0 (6 O) 2.79 0.00 0.06", "O 78 (InGa2) 3.04 0.00 -0.26", "Ga 51 (4 O) 3.18 -0.41 -0.10", "O 166 (In2Ga) 3.23 -0.58 -0.66", "O 112 (InGaZn, was InGaZn2) 3.25 -0.29 -0.15", "O 161 (Ga2Zn) 3.29 0.01 0.29", "O 109 (Ga2Zn) 3.37 -0.34 0.07", "O 102 (Ga2Zn) 3.49 0.53 -0.22", "O 146 (Ga2Zn) 3.51 0.09 0.07", "Zn 60 (4 O) 3.54 -0.18 -0.09", "O 148 (InGa2) 3.65 -0.42 0.12", "O 144 (Ga3) 3.65 -0.10 0.21", "O 84 (InGa2) 3.67 0.04 -0.21", "O 142 (InGaZn2) 3.78 0.45 0.10", "O 96 (InGa2) 3.91 -0.84 -0.61", "Zn 68 (4 O) 3.99 0.30 -0.07"]}, "initial-state_shifts_in_r²SCAN_of_the_cell's_101_O_other_than_a_hydroxyl's": {"mean_change_from_the_perfect_film_of_the_13_within_4_Å_eV": -0.13, "greatest_eV": {"here": 1.02, "at_the_same_sites_in_the_perfect_film": 1.32}, "number_over_+0.8_eV": {"here": 2, "at_the_same_sites_in_the_perfect_film": 2}}, "rough_addition_to_the_shifts_beside_the_defect_if_it_were_alone,_with_no_background_or_free_carriers,_as_a_point_charge_in_the_film's_calculated_static_permittivity_eV": -0.22, "mean_seconds_for_one_hole_on_16_vCPUs,_with_the_last_two_starting_from_r²SCAN's_orbitals": {"the start in PBEsol": 253, "r²SCAN": 438, "LAK": 535, "HSE06": 3072}, "run_times": ["r²SCAN ground state, with core levels and field gradients, in VASP, 2 runs (174 to 175 atoms): 453 to 898 s each on 16 vCPUs (AMD EPYC).", "single points with a core hole in r²SCAN, then LAK, then HSE06, in VASP, 3 runs (175 atoms): 3,782 to 5,133 s each on 16 vCPUs (AMD EPYC, Intel Xeon).", "LAK ground state, with core levels and field gradients, in VASP (175 atoms): 887 s on 16 vCPUs (AMD EPYC).", "HSE06 ground state, with core levels and field gradients, in VASP (175 atoms): 2,921 s on 16 vCPUs (Intel Xeon)."]}